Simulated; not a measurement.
{"formula": "Ba6IrPd2Au", "space_group": "R3", "property": "electric field gradients and quadrupole couplings", "method": {"name": "r²SCAN", "program": "our DFT code", "known_error": "These runs use our DFT code's usual PAW data, as the ground state did."}, "notes": ["The gradients are for atoms at rest. Vzz is the tensor's principal value of largest size. A coupling is the size of eQVzz/h, for the isotope's tabulated quadrupole moment Q (Stone, IAEA, INDC(NDS)-0833, 2021). A site's number counts its element's sites in the structure's order.", "Spin–orbit coupling is left out, which can move the gradients at and beside Ir and Au. In our tests it moved some heavy elements' by next to nothing, and Bi's in Bi₂Se₃ by over half.", "The gradients are those of the magnetic state, whose order, uneven filling of the orbitals or slight distortion can give a site a gradient or an asymmetry that the structure's symmetry forbids. Where it makes a site's atoms differ, the largest is given. An NQR line leaves out the hyperfine field of that order, which would split it."], "caution": "Some of these results are doubtful; see the notes after them.", "values": {"sites": {"Ba1": {"Vzz_1e21_V_per_m2": 6.57, "asymmetry": 0.82, "isotope": "137Ba", "quadrupole_coupling_size_MHz": 37.5, "highest_NQR_line_MHz": 20.7}, "Ba2": {"Vzz_1e21_V_per_m2": 5.79, "asymmetry": 0.76, "isotope": "137Ba", "quadrupole_coupling_size_MHz": 33.0, "highest_NQR_line_MHz": 18.1}, "Ir": {"Vzz_1e21_V_per_m2": -3.95, "asymmetry": 0.0, "isotope": "191Ir", "quadrupole_coupling_size_MHz": 77.9, "highest_NQR_line_MHz": 39.0}, "Pd1": {"Vzz_1e21_V_per_m2": -2.75, "asymmetry": 0.0, "isotope": "105Pd", "quadrupole_coupling_size_MHz": 43.9, "highest_NQR_line_MHz": 13.2}, "Pd2": {"Vzz_1e21_V_per_m2": -0.91, "asymmetry": 0.0, "isotope": "105Pd", "quadrupole_coupling_size_MHz": 14.5, "highest_NQR_line_MHz": 4.35}, "Au": {"Vzz_1e21_V_per_m2": -8.03, "asymmetry": 0.0, "Vzz_axis": "along c", "isotope": "197Au", "quadrupole_coupling_size_MHz": 106, "highest_NQR_line_MHz": 53.1}}}, "structure": {"cell": {"a": 7.868, "c": 22.415}, "sites": [["Ba", "9b", 0.0051, 0.326, 0], ["Ba", "9b", 0.0083, 0.6963, 0.8408], ["Ir", "3a", 0, 0, 0.9241], ["Pd", "3a", 0, 0, 0.2529], ["Pd", "3a", 0, 0, 0.7461], ["Au", "3a", 0, 0, 0.4246]], "relaxed_in": "r²SCAN", "starting_structure": "a calculated one from the Alexandria database"}, "ground_state": {"method": "r²SCAN", "program": "our DFT code", "energy_above_hull_meV_per_atom": 57, "magnetic_order": "ferromagnetic", "kind_of_order_is_decided_in_this_method": false}, "notes_on_the_results": {"notes": ["By Löwdin's projections in our DFT code, Au's d orbitals hold 9.74 electrons, and dxy + dx²−y² − (dxz + dyz)/2 − dz² is 0.00, with z along the axis of Vzz. These counts move charge from anions to cations, so they compare only between sites with like neighbours, and to about 0.03 electron. A positive imbalance makes Vzz more positive, but uneven p orbitals, which aren't counted, often outweigh it.", "The gradient at Pd1 and Pd2 is what is left of large parts that cancel. In our repeats of gradients over 0.3 × 10²¹ V/m² that passed our other checks, our DFT code's and VASP's sizes differed by over a quarter at 3 of 36 sites of Pd.", "The gradient at Au is less sure than the known error says. Those of linear gold(I) were 11 to 38% too small, and those of square-planar gold(III) up to 1.9 mm/s off, most of all where the measured one is near zero.", "The gradient at Ir is less sure than the known error says.", "At Ba1, Ba2, Ir, Pd1 and Pd2, a coarser mesh of k-points may change the gradient by up to a quarter, or by 0.04 × 10²¹ V/m² where it is small.", "Where the asymmetry is near 1, Vzz's sign and axis say little.", "The remaining notes are on the crystal's structure and ground state.", "The magnetic order is undecided, since no order with opposed spins was tried. DFT often gives a metal weak moments that the real one lacks, so this one's may not be real."]}, "run_times": {"this_property": ["Our DFT code, r²SCAN single point with electric field gradients (10 atoms, 11×11×11 k-mesh, spin-polarised): 3.8 min on 16 vCPUs (Intel Xeon).", "Our DFT code, r²SCAN single point with electric field gradients on a coarser k-mesh as a check (10 atoms, 448 k-points, spin-polarised): 1.8 min on 16 vCPUs (Intel Xeon).", "Our DFT code, r²SCAN single point (10 atoms, 245 k-points, spin-polarised): 1.8 min on 16 vCPUs (AMD EPYC).", "Together these used 2.0 vCPU-hours."]}}